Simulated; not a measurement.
{"formula": "Ti6SiTe2", "space_group": "P-62m", "property": "electric field gradients and quadrupole couplings", "method": {"name": "r²SCAN", "program": "dft", "known_error": "In our tests on 74 crystals, none a known magnet or with a U, 83 quadrupole couplings lay typically 10% from the measured ones, but small ones can be far off, and in four salts with nearly degenerate d orbitals Fe's Mössbauer splittings were mostly 1.6 to 3 times too large."}, "notes": ["The gradients are for atoms at rest. Vzz is the tensor's principal value of largest size. A coupling is the size of eQVzz/h, for the isotope's tabulated quadrupole moment Q (Stone, IAEA, INDC(NDS)-0833, 2021). A site's number counts its element's sites in the structure's order.", "Spin–orbit coupling is left out, which can move the gradients at and beside Te. In our tests it moved some heavy elements' by next to nothing, and Bi's in Bi₂Se₃ by over half.", "The gradients are those of the magnetic state, whose order, uneven filling of the orbitals or slight distortion can give a site a gradient or an asymmetry that the structure's symmetry forbids. Where it makes a site's atoms differ, the largest is given. An NQR line leaves out the hyperfine field of that order, which would split it."], "caution": "Some of these results are doubtful; see the notes after them.", "structure": {"cell": {"a": 7.101, "c": 3.668}, "sites": [["Ti", "3f", 0.3776, 0, 0], ["Ti", "3g", 0.7606, 0, 0.5], ["Si", "1a", 0, 0, 0], ["Te", "2d", "1/3", "2/3", 0.5]], "relaxed_in": "r²SCAN", "starting_structure": "a guess, made by putting other elements into another crystal's structure, and relaxing or resizing it with learned potentials"}, "values": {"sites": {"Ti1": {"Vzz_1e21_V_per_m2": -4.12, "asymmetry": 0.75, "Vzz_axis": "at right angles to c (towards a neighbouring Si)", "isotope": "49Ti", "quadrupole_coupling_size_MHz": 24.6, "highest_NQR_line_MHz": 4.96}, "Ti2": {"Vzz_1e21_V_per_m2": -0.6, "asymmetry": 0.6, "Vzz_axis": "at right angles to c", "isotope": "49Ti", "quadrupole_coupling_size_MHz": 3.6, "highest_NQR_line_MHz": 0.742}, "Si": {"Vzz_1e21_V_per_m2": -2.07, "asymmetry": 0.0}, "Te": {"Vzz_1e21_V_per_m2": -2.01, "asymmetry": 0.0}}}, "ground_state": {"method": "r²SCAN", "program": "dft", "energy_above_hull_meV_per_atom": 33, "magnetic_order": "ferromagnetic"}, "notes_on_the_results": {"notes": ["At Si and Te, a coarser mesh of k-points may change the gradient by up to a quarter, or by 0.04 × 10²¹ V/m² where it is small.", "The remaining notes are on the crystal's structure and ground state.", "DFT often gives a metal weak moments that the real one lacks, so this one's may not be real."]}, "run_times": {"this_property": ["r²SCAN single point with electric field gradients, 2 runs (9 atoms, spin-polarised): 38 s (1,377 k-points) and 59 s (3,168 k-points) on 16 vCPUs (AMD EPYC)."]}}